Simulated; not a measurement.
{"formula": "LiSrB3S6", "space_group": "Cc", "property": "piezoelectric response", "method": {"name": "r²SCAN, from the Berry phases and stresses of strained cells, the Born charges and the vibrations at Γ, at 0 K", "program": "dft", "known_error": "In our tests of r²SCAN on three crystals like wurtzite, d₃₃ was 2 to 20% from the measured one, and a soft crystal's coefficients, or those whose electrons' and atoms' parts largely cancel, can be much further off."}, "notes": ["The coefficients are the independent ones of one domain, in Voigt's notation, with x along a and y in the plane of a and b. e is for a held strain, and d for a free crystal. Both change sign in the inverted crystal.", "The remaining notes are on the crystal's structure and ground state.", "The gap in r²SCAN is typically 20 to 30% too narrow, by our tests."], "values": {"largest_longitudinal_e_C_per_m2": 0.16, "largest_longitudinal_d_pC_per_N": 5.2, "largest_shear_d_pC_per_N": 10.3, "size_of_hydrostatic_d_pC_per_N": 2.3, "largest_longitudinal_g_mV_m_per_N": 77.2, "largest_thickness_coupling_k2_percent": 0.6, "largest_shear_thickness_coupling_k2_percent": 1.8, "largest_clamped_film_e31f_C_per_m2": 0.24, "largest_harvesting_figure_GPa": 0.88, "e_C_per_m2": {"e11": 0.08, "e12": -0.21, "e13": 0.0, "e15": 0.0, "e24": 0.02, "e26": -0.11, "e31": -0.1, "e32": -0.02, "e33": -0.04, "e35": 0.0}, "d_pC_per_N": {"d11": 3.5, "d12": -5.5, "d13": 0.9, "d15": -2.9, "d24": 5.7, "d26": -8.6, "d31": -1.7, "d32": 0.5, "d33": -0.8, "d35": 1.2}, "elastic_constants_GPa": {"C11": 62.0, "C12": 23.0, "C13": 16.3, "C22": 54.7, "C23": 15.6, "C33": 27.1, "C44": 8.7, "C55": 7.7, "C66": 15.9, "C15": 8.1, "C25": 0.6, "C35": -0.7, "C46": 4.0}}, "structure": {"cell": {"a": 15.004, "b": 8.747, "c": 7.938, "beta": 116.83}, "sites": [["Li", "4a", 0, 0.1065, 0], ["Sr", "4a", 0.1612, 0.3802, 0.4601], ["B", "4a", 0.2007, 0.0387, 0.8903], ["B", "4a", 0.3268, 0.3201, 0.9063], ["B", "4a", 0.4226, 0.0068, 0.9948], ["S", "4a", 0.0296, 0.392, 0.0381], ["S", "4a", 0.0872, 0.0488, 0.3564], ["S", "4a", 0.2043, 0.246, 0.8622], ["S", "4a", 0.3058, 0.0892, 0.4465], ["S", "4a", 0.3235, 0.4839, 0.343], ["S", "4a", 0.4422, 0.212, -0.0025]], "relaxed_in": "r²SCAN", "starting_structure": "a measured one from the Crystallography Open Database"}, "ground_state": {"method": "r²SCAN", "program": "dft", "energy_above_hull_meV_per_atom": 0, "magnetic_order": "none"}, "notes_on_the_results": {"notes": ["The longitudinal e is largest in size along (x, y, z) = (0.53, 0.85, 0.04), at −0.16 C/m². Of that, −0.12 comes from the electrons with the atoms held, and −0.04 from the atoms' shifts.", "A plate's most nearly longitudinal thickness vibration has a coupling k² of up to 0.6%, with the plate's normal along (x, y, z) = (0.51, 0.86, −0.06). Along it, the static permittivity with the cell held is 7.7, and the stiffness against stretching is 54 GPa. A shear thickness vibration's k² is up to 1.8%, with the normal along (x, y, z) = (−0.84, 0.50, 0.21). Its motion is along (x, y, z) = (0.45, 0.86, 0.23), with an e of 0.14 C/m² in size and a stiffness at zero field of 15.8 GPa. The static permittivity along that normal is 7.4.", "In a film that its substrate holds in the plane, the transverse coefficient e₃₁,f, which is the charge on its faces for a stretch in the plane, is up to 0.24 C/m² in size, with the film's normal along (x, y, z) = (−1.00, 0.00, 0.06). With that normal, e₃₁,f is +0.24 C/m² for a stretch along (x, y, z) = (0.00, 1.00, 0.00), against +0.03 for one across that. Of the +0.24, +0.16 comes from the electrons with the atoms held, and +0.08 from the atoms' shifts, to which the vibration at 86 cm⁻¹ (61% S and 26% Sr, by kinetic energy) gives +0.12. The harvesting figure e₃₁,f²/ε is up to 0.88 GPa, with the normal along (x, y, z) = (−0.98, 0.00, 0.18), where the film's relative permittivity is 7.5.", "In size, the largest longitudinal d is 5.2 pC/N, along (x, y, z) = (−0.47, 0.86, 0.20). The largest voltage coefficient g of a plate with electrodes on its faces, which is d over the free crystal's permittivity, both along its normal, is 77.2 mV m/N, along (x, y, z) = (−0.45, 0.85, 0.26). The largest shear coefficient of any cut is 10.3 pC/N in size, with the field along b, and the shear in a plane that contains the field. The hydrostatic coefficient, which is the polarisation that an equal pressure on all sides gives, is 2.3 pC/N in size."]}, "run_times": {"this_property": ["r²SCAN DFPT Γ-point phonons, permittivity and Born charges with their ground state (22 atoms, 24 k-points, further k-points of its own for the field's response): 74 s on 16 vCPUs (AMD EPYC).", "r²SCAN single point with Berry-phase polarisation, 5 runs (22 atoms, 36 k-points): 19 to 36 s each on 4 vCPUs, summing to 2.2 min.", "r²SCAN single point with Berry-phase polarisation, 4 runs (22 atoms, 36 k-points): 10 to 11 s each on 16 vCPUs (AMD EPYC), summing to 43 s.", "Together these used 40 vCPU-minutes."]}}